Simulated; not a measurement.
{"material": "amorphous SiO₂/largely crystalline HfO₂ with an oxide layer of 75% Ce and 25% Lu", "family": "dipole layers between amorphous silica and largely crystalline hafnia", "design": {"dopant": "Lu", "codopant": "Ce", "share": 75}, "added_cations_1e14_per_cm2": {"Ce": 5.44, "Lu": 1.81}, "method": "Learned potentials made this structure. NEP89 quenched the two films, and PET-MAD relaxed them, and then, with every mass set to 25 u, melted the middle of the stack at 5000 K, held it at 3200 K for 4.5 ps, cooled it to 1400 K in 9 ps and then to 100 K, and relaxed it. r²SCAN at 500 eV (PAW, Γ point, dipole correction) then relaxed it for up to 12 steps, towards 0.12 eV/Å. Atoms tagged 0 stayed where the potentials put them, and those tagged 2 moved as one body. The undoped stacks' and crystalline oxides' values were calculated beforehand in the DFT code, with the same PAW files. A threshold shift is the vacuum step of a blank, which is the same stack with a layer of HfO₂, less this stack's.", "check_against_measurements": "This method missed its check: for six elements, differences between mean shifts were 0.32 V off, where 0.25 was allowed and predicting no change gives 0.44. That supports a large change's direction, and not its size. The other quantities are unchecked. No measured shift was compared for Ce. No measured shift was compared for Lu.", "limits": "There is no silicon channel, gate metal or fixed charge, and the layer was put at the interface by hand. The potentials have no explicit long-range electrostatics. PET-MAD's energies favour large dipoles more than r²SCAN's do, so it probably exaggerates differences between layers. The slab's free faces can set its gap. The melt's height is fixed by an assumed volume for each oxide, which the added thickness mostly repeats.", "note": "This is one small glass. Its step scatters from glass to glass by 0.6 to 1.2 V, depending on the layer, so only the mean of many is a prediction. A state's shares are as the DFT code divides it among the atoms, and another division would give other shares.", "zero_of_the_shifts": "The blank only adds HfO₂ to HfO₂, which should shift nothing, yet its vacuum step lies 0.26 ± 0.05 V from that of the stack with no layer, for an unknown cause. So the zero of these shifts is unsure by about that much, and those from the blank were mostly more negative than the measured ones.", "threshold_shift_of_all_cells_V": {"mean": -0.427, "standard_error": 0.062, "cells": 127, "mean_from_the_stack_with_no_layer": -0.159}, "r2SCAN": {"vacuum_step_hafnia_less_silica_eV": -0.442, "slab_gap_eV": 1.116, "highest_filled_state_shares": {"O": 0.93, "Si": 0.0, "Hf": 0.04, "Lu": 0.0, "Ce": 0.02}, "lowest_empty_state_shares": {"O": 0.03, "Si": 0.0, "Hf": 0.0, "Lu": 0.0, "Ce": 0.96}, "threshold_shift_V": -0.443, "largest_force_left_eV_per_angstrom": 0.119, "dopants": {"Ce": {"effective_coordination_number": 4.6, "oxygen_bond_angstrom": 2.224, "share_of_its_oxygens_on_Si": 0.21, "share_of_its_oxygens_on_Hf": 0.69}, "Lu": {"effective_coordination_number": 5.26, "oxygen_bond_angstrom": 2.209, "share_of_its_oxygens_on_Si": 0.67, "share_of_its_oxygens_on_Hf": 0.22}}, "Si_O_Si_bridges": 43, "oxygens_on_one_Si": 10, "O_O_bonds": 0}, "structure_from_the_learned_potentials": {"cell_angstrom": [10.5, 10.5, 29.0], "elements": "O Si O O O O Si O O O Si O O Si O O Si Si Si O O Si O O O Si Si O Si O O O Si O O Si Si O O Si O Si O Si O O O O Si Si O O Si O O Si O O Si O O O O O O O Si O O O Si O O O Hf O O O O O Hf O O Hf O O Hf O O O Hf O O O Hf O O O Hf O Hf O O O O O O O O O O O Hf O O Hf Hf Hf O O Hf O O Hf Hf Hf Hf Hf Hf Hf O O O Hf Hf Hf O O O O O O Hf O O O O Lu O Ce O O O O O O O O Ce O Ce Ce Ce O O Ce Lu", "tags": "01001000101100110111010010110011010010011000100000010010000101110110111111221222111211221221211221211122211212222211212222212122211111112111121211111111111111111111111", "positions_angstrom": [[7.891, 5.193, 6.166], [9.401, 1.744, 10.175], [6.822, 0.282, 7.896], [1.609, 0.13, 7.846], [2.744, 3.575, 11.848], [0.536, 1.276, 5.725], [8.693, 3.921, 6.83], [8.406, 7.182, 7.867], [3.91, 8.91, 11.8], [0.491, 7.145, 7.759], [8.88, 4.614, 9.943], [7.855, 1.689, 9.711], [2.058, 3.404, 5.216], [9.74, 7.282, 8.806], [9.643, 6.087, 9.958], [7.086, 8.984, 9.805], [4.563, 2.6, 8.104], [2.565, 7.97, 11.473], [2.732, 3.45, 10.238], [7.351, 4.662, 10.433], [5.439, 8.671, 7.599], [10.186, 9.323, 10.964], [3.94, 5.146, 5.077], [1.858, 6.798, 5.486], [2.615, 4.864, 9.459], [4.308, 0.776, 5.776], [6.087, 5.613, 10.824], [9.147, 2.614, 15.669], [6.03, 9.64, 8.749], [7.02, 7.79, 5.693], [6.859, 6.936, 11.341], [8.922, 8.687, 11.75], [7.302, 1.797, 8.162], [9.975, 8.75, 9.456], [4.41, 7.724, 5.331], [0.564, 7.515, 6.163], [9.752, 2.122, 14.236], [9.622, 7.086, 5.535], [4.414, 2.258, 5.027], [4.226, 10.496, 11.246], [10.032, 0.5, 11.117], [1.221, 1.483, 8.648], [6.127, 2.892, 8.202], [3.434, 6.524, 5.813], [3.021, 2.389, 14.167], [3.928, 3.719, 7.15], [5.436, 10.142, 5.418], [4.317, 1.161, 7.367], [8.194, 6.815, 6.287], [3.628, 3.622, 5.561], [8.135, 2.38, 6.878], [9.046, 8.781, 19.132], [0.884, 2.815, 6.145], [3.536, 6.479, 7.423], [10.117, 1.378, 8.772], [1.424, 10.497, 6.224], [8.848, 4.271, 8.391], [2.868, 0.084, 5.488], [5.616, 8.594, 5.982], [9.612, 3.312, 10.67], [0.703, 9.109, 5.906], [5.287, 5.02, 12.056], [5.13, 1.088, 12.127], [4.887, 10.256, 9.753], [10.112, 3.799, 6.057], [4.034, 2.695, 9.617], [3.521, 6.181, 9.055], [1.507, 2.741, 7.661], [5.069, 5.941, 9.565], [1.474, 4.423, 18.996], [7.359, 8.454, 11.322], [2.835, 7.37, 9.96], [1.689, 3.01, 16.508], [0.294, 9.91, 17.047], [10.091, 0.555, 22.443], [8.344, 9.938, 22.157], [10.048, 3.098, 19.619], [6.592, 9.616, 23.968], [8.342, 7.215, 21.964], [8.339, 1.965, 21.957], [0.389, 9.798, 18.997], [3.723, 4.837, 14.621], [8.106, 3.57, 17.926], [4.841, 8.469, 23.546], [3.615, 3.191, 19.442], [9.949, 6.079, 20.359], [1.34, 8.471, 23.549], [1.34, 4.692, 22.159], [0.304, 6.358, 17.891], [4.84, 9.939, 22.154], [8.34, 3.216, 23.543], [5.384, 1.948, 17.548], [8.341, 4.69, 22.157], [6.582, 5.75, 20.375], [1.298, 6.383, 19.619], [3.092, 1.924, 23.913], [3.095, 7.175, 23.921], [0.451, 0.985, 14.485], [6.591, 5.804, 22.448], [4.814, 6.926, 18.631], [8.189, 2.377, 19.715], [6.605, 8.394, 20.078], [4.838, 4.691, 22.158], [6.588, 7.176, 23.916], [6.59, 1.924, 23.911], [3.135, 0.764, 20.377], [5.009, 10.1, 18.652], [4.837, 7.216, 21.961], [6.236, 3.204, 19.84], [4.838, 1.965, 21.957], [10.087, 1.922, 23.916], [1.34, 9.94, 22.156], [3.09, 0.555, 22.442], [1.337, 7.218, 21.967], [1.122, 8.79, 11.499], [8.141, 6.955, 19.763], [8.342, 8.468, 23.547], [6.009, 6.722, 16.926], [3.089, 9.617, 23.969], [1.337, 1.967, 21.959], [4.839, 3.216, 23.543], [10.092, 9.615, 23.972], [10.088, 7.173, 23.925], [1.361, 0.931, 16.381], [10.09, 5.806, 22.451], [7.268, 9.764, 18.782], [1.339, 3.218, 23.545], [6.592, 0.553, 22.441], [3.089, 5.806, 22.45], [4.952, 4.842, 19.454], [4.395, 7.978, 16.08], [6.229, 6.565, 14.896], [6.729, 0.71, 20.297], [1.528, 2.518, 19.863], [4.882, 1.579, 19.638], [4.992, 9.901, 16.44], [6.59, 4.364, 23.971], [4.94, 9.78, 14.405], [10.106, 0.58, 20.348], [3.275, 0.541, 16.355], [3.24, 5.94, 20.338], [10.09, 4.363, 23.973], [7.261, 2.285, 16.611], [3.089, 4.364, 23.973], [0.156, 3.19, 13.367], [8.526, 1.505, 13.372], [1.841, 8.391, 19.39], [4.672, 3.341, 13.135], [1.343, 1.177, 18.448], [4.3, 8.372, 19.971], [8.08, 1.061, 18.143], [5.125, 4.781, 17.414], [6.815, 0.389, 15.829], [2.744, 0.536, 11.322], [6.604, 8.714, 17.2], [7.697, 6.364, 17.93], [6.541, 9.112, 12.532], [1.579, 2.283, 10.032], [4.803, 7.566, 13.903], [5.887, 2.729, 14.915], [3.905, 3.116, 16.281], [6.635, 0.498, 13.685], [1.678, 4.878, 13.966], [0.409, 5.286, 15.355], [2.624, 6.926, 12.712], [10.282, 4.433, 17.461], [1.71, 1.688, 12.703]]}, "structure_after_r2SCAN": {"cell_angstrom": [10.5, 10.5, 29.0], "elements": "O Si O O O O Si O O O Si O O Si O O Si Si Si O O Si O O O Si Si O Si O O O Si O O Si Si O O Si O Si O Si O O O O Si Si O O Si O O Si O O Si O O O O O O O Si O O O Si O O O Hf O O O O O Hf O O Hf O O Hf O O O Hf O O O Hf O O O Hf O Hf O O O O O O O O O O O Hf O O Hf Hf Hf O O Hf O O Hf Hf Hf Hf Hf Hf Hf O O O Hf Hf Hf O O O O O O Hf O O O O Lu O Ce O O O O O O O O Ce O Ce Ce Ce O O Ce Lu", "tags": "01001000101100110111010010110011010010011000100000010010000101110110111111221222111211221221211221211122211212222211212222212122211111112111121211111111111111111111111", "positions_angstrom": [[7.891, 5.193, 6.166], [9.386, 1.75, 10.175], [6.822, 0.282, 7.896], [1.609, 0.13, 7.846], [2.681, 3.59, 11.816], [0.536, 1.276, 5.725], [8.693, 3.921, 6.83], [8.406, 7.182, 7.867], [3.857, 8.911, 11.717], [0.491, 7.145, 7.759], [8.858, 4.621, 9.937], [7.845, 1.689, 9.71], [2.058, 3.404, 5.216], [9.74, 7.282, 8.806], [9.633, 6.093, 9.964], [7.094, 8.957, 9.772], [4.563, 2.6, 8.104], [2.519, 7.977, 11.396], [2.694, 3.478, 10.207], [7.319, 4.669, 10.403], [5.439, 8.671, 7.599], [10.151, 9.319, 10.946], [3.94, 5.146, 5.077], [1.858, 6.798, 5.486], [2.575, 4.89, 9.439], [4.308, 0.776, 5.776], [6.052, 5.606, 10.794], [8.932, 2.549, 15.454], [6.03, 9.64, 8.749], [7.02, 7.79, 5.693], [6.806, 6.926, 11.352], [8.899, 8.653, 11.728], [7.302, 1.797, 8.162], [9.955, 8.759, 9.436], [4.41, 7.724, 5.331], [0.564, 7.515, 6.163], [9.591, 2.112, 14.025], [9.622, 7.086, 5.535], [4.414, 2.258, 5.027], [4.159, 10.497, 11.17], [10.024, 0.489, 11.097], [1.221, 1.483, 8.648], [6.127, 2.892, 8.202], [3.434, 6.524, 5.813], [2.993, 2.172, 14.038], [3.928, 3.719, 7.15], [5.436, 10.142, 5.418], [4.317, 1.161, 7.367], [8.194, 6.815, 6.287], [3.628, 3.622, 5.561], [8.135, 2.38, 6.878], [8.827, 8.658, 18.861], [0.884, 2.815, 6.145], [3.536, 6.479, 7.423], [10.112, 1.375, 8.774], [1.424, 10.497, 6.224], [8.848, 4.271, 8.391], [2.868, 0.084, 5.488], [5.616, 8.594, 5.982], [9.588, 3.322, 10.652], [0.703, 9.109, 5.906], [5.209, 5.039, 12.012], [5.034, 1.101, 12.037], [4.88, 10.255, 9.717], [10.112, 3.799, 6.057], [4.001, 2.719, 9.606], [3.498, 6.191, 9.034], [1.507, 2.741, 7.661], [5.043, 5.95, 9.539], [1.225, 4.312, 18.742], [7.34, 8.435, 11.289], [2.786, 7.398, 9.886], [1.476, 2.88, 16.272], [0.122, 9.736, 16.781], [9.861, 0.398, 22.179], [8.113, 9.781, 21.892], [9.84, 2.986, 19.498], [6.361, 9.459, 23.704], [8.112, 7.058, 21.7], [8.109, 1.808, 21.692], [0.169, 9.662, 18.736], [3.538, 4.692, 14.504], [7.931, 3.486, 17.77], [4.61, 8.312, 23.281], [3.381, 3.065, 19.127], [9.727, 5.939, 20.082], [1.11, 8.314, 23.284], [1.11, 4.535, 21.894], [0.137, 6.309, 17.656], [4.61, 9.782, 21.889], [8.11, 3.059, 23.278], [5.176, 1.855, 17.349], [8.111, 4.533, 21.892], [6.366, 5.643, 20.106], [1.092, 6.279, 19.394], [2.862, 1.766, 23.648], [2.865, 7.018, 23.657], [0.251, 0.929, 14.264], [6.36, 5.647, 22.183], [4.603, 6.809, 18.358], [7.995, 2.249, 19.536], [6.4, 8.282, 19.82], [4.608, 4.534, 21.893], [6.357, 7.019, 23.652], [6.36, 1.767, 23.646], [2.891, 0.628, 20.102], [4.801, 9.972, 18.411], [4.607, 7.059, 21.697], [6.004, 3.076, 19.633], [4.608, 1.808, 21.692], [9.857, 1.765, 23.651], [1.11, 9.783, 21.891], [2.86, 0.398, 22.177], [1.107, 7.061, 21.702], [1.081, 8.78, 11.483], [7.941, 6.846, 19.516], [8.112, 8.311, 23.283], [5.872, 6.575, 16.701], [2.859, 9.46, 23.704], [1.107, 1.81, 21.694], [4.609, 3.059, 23.278], [9.862, 9.458, 23.708], [9.858, 7.016, 23.66], [1.154, 0.782, 16.158], [9.86, 5.649, 22.186], [7.063, 9.665, 18.528], [1.109, 3.061, 23.28], [6.362, 0.396, 22.176], [2.859, 5.649, 22.185], [4.752, 4.711, 19.233], [4.233, 7.806, 15.764], [6.172, 6.427, 14.693], [6.497, 0.576, 20.041], [1.29, 2.389, 19.626], [4.65, 1.453, 19.407], [4.77, 9.738, 16.215], [6.36, 4.207, 23.706], [4.814, 9.712, 14.207], [9.861, 0.424, 20.087], [3.056, 0.366, 16.211], [3.03, 5.808, 20.071], [9.86, 4.206, 23.708], [7.068, 2.232, 16.472], [2.858, 4.207, 23.708], [0.072, 3.178, 13.242], [8.391, 1.552, 13.088], [1.645, 8.284, 19.157], [4.586, 3.307, 13.061], [1.038, 1.079, 18.187], [4.105, 8.24, 19.723], [7.906, 0.966, 17.938], [4.997, 4.645, 17.202], [6.607, 0.299, 15.724], [2.663, 0.502, 11.154], [6.394, 8.57, 16.965], [7.565, 6.224, 17.668], [6.49, 9.125, 12.443], [1.533, 2.327, 10.021], [4.814, 7.495, 13.65], [5.818, 2.654, 14.752], [3.654, 3.003, 16.159], [6.536, 0.503, 13.61], [1.519, 4.94, 13.8], [0.234, 5.274, 15.166], [2.6, 6.895, 12.598], [10.067, 4.38, 17.259], [1.622, 1.647, 12.581]]}, "run_times": ["melt and quench of 2 cells with the learned potential PET-MAD, 64 runs (167 atoms): 2,022 to 11,481 s each on 4 vCPUs (AMD EPYC, Intel Xeon).", "r²SCAN relaxation, 128 runs (167 atoms): 419 to 11,751 s each on 16 vCPUs (AMD EPYC, Intel Xeon).", "HSE06 single point, 4 runs (167 atoms): 603 to 1,278 s each on 16 vCPUs (AMD EPYC, Intel Xeon)."]}